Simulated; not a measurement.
{"formula": "Li3La2PaSe6", "space_group": "C2/m", "property": "magnetic ground state among collinear orders", "method": {"name": "r²SCAN+rVV10", "program": "dft", "known_error": "On compounds of Ce, Yb and the actinides in our tests, it told rightly whether a magnet has a net moment or is an antiferromagnet in 29 of 41, and gave moments to 30 of 43 that have no magnetic order. Its competing phases and elements may have used any of our builds. Put on one zero, their energies agreed within 0.13 meV per atom in nine of ten, but about one magnetic run in fifty ended in another state."}, "notes": ["The moments are spins alone, and a site's is that within a sphere whose radius is about 0.4 of its atom's shortest bond.", "The values with spin–orbit coupling rest on a further run, with no atom moved and the spins started along c. All the others leave it out.", "Few compounds of Pa have been made, so a missing competing phase is likelier than usual.", "A partly filled 5f shell has several states in r²SCAN, and a calculation can end in one that is up to 0.1 eV per atom above the lowest, with another gap and another ranking of the magnetic orders.", "The moments on protactinium are the spins alone, without the orbital moment, which opposes the spin and is usually as large or larger. The real moments on protactinium, and their order, may be quite different, or they may vanish.", "r²SCAN puts the filled 5f levels of protactinium too high and the empty ones too low, which can close a gap.", "r²SCAN+rVV10 can give a metal moments that are too large, or that the real one lacks, and can choose the wrong order."], "caution": "Some of these results are doubtful; see the notes after them.", "structure": {"cell": {"a": 7.279, "b": 12.622, "c": 6.91, "beta": 110.48}, "sites": [["Li", "2a", 0, 0, 0], ["Li", "4g", 0, 0.3395, 0], ["La", "4h", 0, 0.1674, 0.5], ["Pa", "2d", 0, 0.5, 0.5], ["Se", "4i", 0.2648, 0, 0.7605], ["Se", "8j", 0.249, 0.3397, 0.7659]], "relaxed_in": "r²SCAN+rVV10", "starting_structure": "a calculated one from the Alexandria database"}, "values": {"magnetic_order": "antiferromagnetic", "kind_of_order_is_decided_in_this_method": true, "net_moment_μB_per_formula_unit": 0.0, "site_moments_μB": {"Pa": [1.11, -1.11]}, "with_spin_orbit": {"sizes_of_spin_moments_μB": {"Pa": 0.97}}, "without_it_on_the_same_k_points": {"sizes_of_spin_moments_μB": {"Pa": 1.12}}, "list_of_orders": [{"order": "spins opposed in all of the Pa–Pa pairs at 6.91 Å and 2/3 at 7.29 Å", "energy_meV_per_magnetic_atom": -2.5}, {"order": "the ground state's order (spins opposed in none of the Pa–Pa pairs at 6.91 Å and 2/3 at 7.29 Å)", "energy_meV_per_magnetic_atom": -2.4}, {"order": "spins opposed in all of the Pa–Pa pairs at 6.91 Å and none at 7.29 Å", "energy_meV_per_magnetic_atom": -2.1}, {"order": "parallel spins", "energy_meV_per_magnetic_atom": 0}]}, "ground_state": {"method": "r²SCAN+rVV10", "program": "dft", "energy_above_hull_meV_per_atom": 66}, "notes_on_the_results": {"notes": ["By their coarse meshes of k-points, the list's energies can be several meV off.", "Spins are parallel out to 6.91 Å, and opposed in 2/3 of the Pa–Pa pairs at 7.28 Å and in all at 8.10 Å. The spins form alternating (110) layers, 6.0 Å apart. With its spins parallel, the net moment is 1.63 μB per formula unit, which counts the spin outside the spheres too.", "This is the lowest state found from seven collinear starts. The list's distances and energies, per Pa, are from rougher runs with fewer k-points, on the structure relaxed from parallel spins. With the two compared states relaxed and with the full k-points, this state lies 4.9 meV per Pa below parallel spins. The list leaves out the state without moments, which lies at +359."]}}